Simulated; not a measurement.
{"formula": "Y3GaO6", "space_group": "Cmc2_1", "property": "core-level shift in X-ray photoemission", "of": {"line": "Y 3d", "reference": "yttrium, in space group 194"}, "method": {"name": "r²SCAN without spin–orbit coupling, with a core electron taken out of one atom in a supercell of 40 atoms, and the valence electrons relaxed (ΔSCF). Our own script subtracts the reference crystal's result", "program": "VASP 6.6.1, with our DFT code and pydefect 0.10.1 for a charged supercell's images", "known_error": "In our tests on 16 lines of oxides with a gap, 11 shifts were 0.4 to 1.5 eV above the measured ones, by 1.1 on average, and the others, which were Ti's and those of the narrow-gap Bi₂O₂Se, were up to 0.8 below them."}, "notes": ["The hole leaves the supercell charged. The screening part includes a correction of +0.67 eV for its periodic images, with the electrons' permittivity of 3.8 to 3.9 that our DFT code gives in r²SCAN.", "Counted from the valence band's top, as the known error's measurements of such crystals are too, a shift tells as much of that top as of the atom's charge. Counted from the Fermi level, as most spectra are, the line would lie higher by up to that top's real distance from the conduction band. The top is r²SCAN's, whose error differs between kinds of state, so a small shift between two crystals with unlike tops may be the functional's.", "The sites of Y are numbered as the structure lists them, and a value without a site is the mean over its atoms.", "A positive shift is a higher binding energy than the reference's. The initial-state part is from the level's depth in the ground state, and the screening part is positive where the hole is screened less well than in the reference. Satellites, vibrations and surfaces are left out.", "The level's depth is from the crystal's own cell, and the screening part from two runs of the supercell with the same settings, with the hole and without. There the hole's atom is a species of its own, and the others may have softer PAW files.", "The reference was calculated at its measured structure.", "The remaining notes are on the crystal's structure and ground state.", "The gap in r²SCAN is typically 20 to 30% too narrow, by our tests."], "structure": {"cell": {"a": 8.845, "b": 11.095, "c": 5.403}, "sites": [["Y", "4a", 0, 0.1023, 0], ["Y", "8b", 0.1933, 0.3946, 0.0467], ["Ga", "4a", 0, 0.3068, 0.5786], ["O", "4a", 0, 0.2849, 0.2421], ["O", "4a", 0, 0.4601, 0.7219], ["O", "8b", 0.1575, 0.2361, 0.7565], ["O", "8b", 0.1604, 0.0167, 0.2742]], "relaxed_in": "r²SCAN", "starting_structure": "a calculated one from the Materials Project"}, "values": {"binding_energy_from_the_valence_band_top_eV": 154.91, "binding_energy_shift_eV": -0.89, "initial_state_part_eV": -3.34, "screening_part_eV": 2.44, "binding_energy_from_the_valence_band_top_by_site_eV": {"Y1": 154.79, "Y2": 154.97}, "binding_energy_shift_by_site_eV": {"Y1": -1.01, "Y2": -0.83}, "initial_state_part_by_site_eV": {"Y1": -3.46, "Y2": -3.28}, "screening_part_by_site_eV": {"Y1": 2.45, "Y2": 2.44}, "counted_from": "the valence band's top", "reference_counted_from": "the Fermi level"}, "ground_state": {"method": "r²SCAN", "program": "our DFT code", "energy_above_hull_meV_per_atom": 1, "magnetic_order": "none"}, "run_times": {"this_property": ["Our DFT code, r²SCAN DFPT permittivity and Born charges with their ground state (20 atoms, 48 k-points, 96-point k-mesh for the field's response in a reduced basis): 68 s on 16 vCPUs (AMD EPYC).", "pydefect, image-charge correction: 2 s on 4 vCPUs (AMD EPYC).", "Its runs, timed or not, include those on its reference."]}}